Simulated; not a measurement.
{"material": "amorphous Zr₆₈Al₁₆Si₁₆ oxide", "family": "amorphous high-κ oxides", "design": {"base": "Zr", "second": "Si", "second_percent": 16, "third": "Al", "third_percent": 16, "fourth": null, "fourth_percent": 0, "nitrogen": 0}, "nominal_atomic_percent": {"Al": 5.48, "O": 65.75, "Si": 5.48, "Zr": 23.29}, "method": "One cell of this glass, which learned potentials quenched from the melt and DFT then relaxed. One cell's values scatter about the glass's. Springs kept the hot anions from pairing. So fast a quench leaves more disorder than a real glass has, and the composition may really crystallise or unmix. VASP then calculated the cells in r²SCAN+rVV10 at one k-point, without spin. A cell counts as relaxed if no force is over 0.15 eV/Å. A learned potential proposes how the ions follow a strain or a field, and directions in which it slides are pinned. That can leave one cell's modulus a fifth too high. The moduli are Voigt's averages, an upper bound. Neighbours are counted within 1.32 times the cation's usual distance to its three nearest anions, and their means are over the cations. The mean bond length averages each kind of bond's median. The formation energy is from the elements' crystals and molecules, whose runs had their own cutoff and k-meshes, with no correction. The electrons' responses are plain r²SCAN's. The spectrum is of independent electrons on a finer mesh, with the empty bands raised by HSE06's shift. Tauc's line is fitted where α is 30,000 to 200,000 per cm, and no gap is given where it ends well below the cells' lowest transitions. The index is at 633 nm, from ε∞ in a finite field, with that spectrum's dispersion.", "check_against_measurements": {"summary": "Against measurements on dense films and bulk glasses of oxides and oxynitrides, this method's mean error, and its root-mean-square error in a change, were: density 1% low and 5% (45 cases); Young's modulus 18% low and 21% (29 cases); index 1% high and 3% (34 cases); dielectric constant κ 3% low and 37% (76 cases); Tauc gap 13% low and 23% (31 cases, and 1 with no value). Over amorphous materials of all sorts, they were 1% high and 2% for 50 bond lengths, and 1% high and 13% for 53 coordination numbers. No formation energy or thermal conductivity was compared.", "properties": {"density": {"bar": "met", "least_change_taken_as_resolved": "12%"}, "Young's modulus": {"bar": "missed, with an error in a change of 21% (23% among films), against a bar of 11% and 64% for predicting no change", "least_change_taken_as_resolved": "26%"}, "refractive index": {"bar": "missed, with an error in a change of 4.1% among films, against a bar of 3.5% and 19% for predicting no change", "least_change_taken_as_resolved": "7%"}, "dielectric constant κ": {"bar": "missed, with an error in a change of 37% (45% among films), against a bar of 15% and 90% for predicting no change", "least_change_taken_as_resolved": "57%"}, "Tauc gap": {"bar": "missed, with an error in a change of 23%, against a bar of 9% and 39% for predicting no change", "least_change_taken_as_resolved": "26%"}, "mean bond length": {"bar": "missed, with an error in a change of 2.7% among films, against a bar of 2% and 22% for predicting no change", "least_change_taken_as_resolved": "4%"}, "mean coordination number": {"bar": "missed, with an error in a change of 13% (15% among films), against a bar of 10% and 69% for predicting no change", "least_change_taken_as_resolved": "17%"}}}, "known_limit": "In the comparison with measurements, five of nine films with much La or Zr had a calculated κ of 1.6 to 1.8 times the measured one, though two of LaLuO₃ had a third too little. So a rise in κ that comes from adding either may not be real.", "atoms_in_the_cell": {"Al": 6, "O": 67, "Si": 6, "Zr": 23}, "density_g_per_cm3": 4.358, "youngs_modulus_gpa": 122.535, "mean_coordination": 5.571, "mean_bond_length_angstrom": 2.019, "formation_energy_ev_per_atom": -3.438, "bulk_modulus_gpa": 95.568, "shear_modulus_gpa": 47.631, "failures": [], "structure_from_the_learned_potential": {"cubic_cell_side_angstrom": 11.017, "positions_angstrom": {"Al": [[5.149, 5.356, 7.486], [1.252, 10.711, 5.781], [9.753, 9.112, 7.141], [0.753, 8.095, 0.977], [4.506, 10.531, 8.766], [10.452, 6.533, 8.404]], "O": [[9.22, 7.175, 6.837], [9.514, 2.336, 7.372], [9.122, 3.829, 0.786], [4.824, 3.098, 3.06], [4.371, 7.423, 2.347], [1.886, 2.146, 3.289], [8.646, 9.411, 0.466], [4.426, 4.864, 1.088], [3.503, 5.489, 9.652], [4.8, 7.205, 7.906], [6.681, 1.376, 6.99], [3.247, 5.382, 7.037], [3.515, 2.351, 0.836], [6.73, 8.178, 2.068], [5.231, 7.702, 10.897], [5.133, 9.759, 4.522], [4.485, 1.221, 8.775], [2.887, 3.103, 9.568], [6.281, 5.834, 3.234], [1.212, 10.67, 3.872], [1.709, 11.001, 7.505], [3.501, 0.247, 2.581], [10.62, 6.737, 1.082], [3.941, 0.93, 5.765], [7.986, 6.636, 0.675], [10.941, 9.436, 5.789], [2.985, 4.189, 4.422], [10.104, 10.83, 7.783], [0.064, 4.166, 4.491], [8.685, 0.827, 4.753], [10.671, 8.305, 8.424], [2.402, 7.382, 0.409], [9.433, 0.834, 2.127], [6.482, 5.281, 10.363], [7.082, 1.201, 2.657], [6.048, 9.791, 9.214], [1.234, 7.073, 5.06], [0.519, 1.307, 5.748], [5.709, 10.757, 0.775], [2.203, 7.853, 8.096], [4.841, 9.835, 7.101], [6.992, 7.632, 5.515], [3.227, 9.642, 9.585], [2.319, 5.712, 2.485], [8.041, 9.644, 7.018], [9.891, 7.338, 3.819], [6.889, 6.013, 7.404], [0.52, 9.283, 10.749], [8.512, 5.296, 5.27], [9.002, 1.037, 10.591], [1.695, 3.058, 7.178], [8.291, 9.71, 3.29], [1.125, 0.643, 1.335], [7.47, 7.702, 9.386], [0.362, 3.28, 9.546], [1.14, 3.755, 1.012], [4.412, 6.784, 4.98], [0.268, 5.539, 7.155], [5.245, 3.848, 8.455], [6.169, 2.521, 0.404], [0.679, 5.92, 9.627], [1.835, 8.248, 2.534], [0.664, 0.636, 9.823], [5.462, 4.101, 6.072], [2.731, 9.487, 5.601], [10.634, 9.19, 2.053], [9.194, 5.715, 9.49]], "Si": [[7.779, 6.249, 10.083], [1.941, 0.591, 2.758], [4.158, 10.336, 5.683], [7.874, 6.412, 6.19], [8.353, 0.301, 3.28], [2.857, 7.111, 1.98]], "Zr": [[5.091, 1.297, 1.896], [2.847, 7.206, 6.274], [2.872, 3.812, 2.304], [8.887, 8.054, 2.069], [5.919, 6.252, 1.254], [0.414, 8.658, 3.963], [8.142, 2.148, 0.9], [1.632, 2.17, 10.817], [3.617, 7.464, 9.671], [0.228, 1.655, 7.946], [6.639, 9.239, 0.069], [10.664, 4.923, 0.114], [4.72, 3.692, 10.4], [1.242, 9.626, 8.866], [5.755, 7.986, 3.906], [1.892, 4.639, 8.53], [10.494, 5.819, 5.271], [4.991, 2.19, 7.143], [6.533, 8.444, 7.71], [8.525, 0.776, 6.705], [1.446, 2.993, 5.16], [4.956, 4.706, 4.328], [10.305, 10.789, 0.481]]}}, "structure_relaxed_by_dft": {"cubic_cell_side_angstrom": 11.008, "positions_angstrom": {"Al": [[5.14, 5.361, 7.488], [1.245, 10.702, 5.784], [9.736, 9.114, 7.137], [0.759, 8.087, 0.975], [4.507, 10.547, 8.78], [10.45, 6.533, 8.39]], "O": [[9.212, 7.168, 6.837], [9.501, 2.35, 7.385], [9.107, 3.83, 0.766], [4.82, 3.087, 3.061], [4.382, 7.427, 2.338], [1.896, 2.138, 3.289], [8.652, 9.393, 0.458], [4.411, 4.856, 1.09], [3.519, 5.496, 9.626], [4.79, 7.213, 7.876], [6.645, 1.37, 6.975], [3.255, 5.382, 7.024], [3.51, 2.333, 0.837], [6.736, 8.158, 2.055], [5.227, 7.689, 10.883], [5.142, 9.758, 4.53], [4.489, 1.248, 8.795], [2.882, 3.112, 9.566], [6.274, 5.828, 3.227], [1.202, 10.661, 3.882], [1.717, 11.002, 7.5], [3.493, 0.217, 2.582], [10.61, 6.73, 1.073], [3.903, 0.939, 5.751], [7.977, 6.636, 0.648], [10.927, 9.428, 5.793], [2.981, 4.188, 4.42], [10.092, 10.828, 7.786], [0.079, 4.157, 4.484], [8.685, 0.821, 4.752], [10.658, 8.304, 8.419], [2.406, 7.375, 0.413], [9.414, 0.819, 2.12], [6.475, 5.267, 10.344], [7.062, 1.171, 2.674], [6.045, 9.793, 9.209], [1.231, 7.079, 5.055], [0.505, 1.306, 5.756], [5.715, 10.751, 0.77], [2.198, 7.855, 8.09], [4.826, 9.856, 7.109], [6.991, 7.619, 5.516], [3.23, 9.642, 9.582], [2.325, 5.716, 2.497], [8.028, 9.646, 7.0], [9.875, 7.319, 3.814], [6.88, 6.0, 7.413], [0.524, 9.268, 10.737], [8.504, 5.272, 5.278], [8.999, 1.042, 10.575], [1.722, 3.053, 7.178], [8.29, 9.678, 3.288], [1.114, 0.637, 1.34], [7.46, 7.702, 9.363], [0.36, 3.275, 9.544], [1.14, 3.749, 1.017], [4.411, 6.79, 4.967], [0.281, 5.54, 7.142], [5.234, 3.849, 8.449], [6.16, 2.508, 0.417], [0.69, 5.926, 9.613], [1.836, 8.252, 2.535], [0.67, 0.628, 9.816], [5.457, 4.104, 6.072], [2.729, 9.475, 5.599], [10.633, 9.177, 2.049], [9.191, 5.71, 9.46]], "Si": [[7.768, 6.24, 10.047], [1.934, 0.582, 2.759], [4.149, 10.336, 5.678], [7.866, 6.395, 6.198], [8.344, 0.282, 3.283], [2.863, 7.116, 1.987]], "Zr": [[5.078, 1.285, 1.911], [2.848, 7.211, 6.265], [2.865, 3.815, 2.301], [8.893, 8.018, 2.052], [5.916, 6.238, 1.244], [0.402, 8.658, 3.961], [8.131, 2.141, 0.904], [1.635, 2.16, 10.814], [3.611, 7.472, 9.664], [0.228, 1.663, 7.945], [6.642, 9.228, 0.071], [10.663, 4.905, 0.101], [4.723, 3.669, 10.391], [1.237, 9.626, 8.86], [5.772, 7.989, 3.896], [1.907, 4.642, 8.52], [10.487, 5.807, 5.26], [4.959, 2.207, 7.135], [6.518, 8.459, 7.69], [8.506, 0.793, 6.706], [1.46, 2.979, 5.162], [4.953, 4.704, 4.325], [10.292, 10.774, 0.477]]}}, "run_times": ["melt and quench on the learned potential PET-MAD-S 1.6 (with VASP's single points, to correct its pressure), 6 runs (97 to 102 atoms): 2,899 to 5,816 s each on 4 vCPUs (AMD EPYC, Intel Xeon).", "r²SCAN+rVV10 relaxation in VASP, 6 runs (97 to 102 atoms): 239 to 868 s each on 16 vCPUs (AMD EPYC).", "r²SCAN response to a field in VASP, 4 runs (97 to 99 atoms): 1,070 to 2,186 s each on 16 vCPUs (AMD EPYC, Intel Xeon).", "r²SCAN+rVV10 force constants in VASP, 4 runs (97 to 99 atoms): 388 to 726 s each on 16 vCPUs (AMD EPYC, Intel Xeon).", "r²SCAN+rVV10 elastic constants in VASP, 6 runs (97 to 102 atoms): 766 to 1,195 s each on 16 vCPUs (AMD EPYC, Intel Xeon).", "HSE06 levels in VASP, 4 runs (97 to 99 atoms): 115 to 248 s each on 16 vCPUs (AMD EPYC, Intel Xeon).", "r²SCAN optical spectrum in VASP, 4 runs (97 to 99 atoms): 705 to 1,226 s each on 16 vCPUs (AMD EPYC, Intel Xeon)."]}